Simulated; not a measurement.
{"formula": "NiPd4Au2", "space_group": "Cmmm", "property": "magnetic ground state among collinear orders", "method": {"name": "r²SCAN", "program": "dft", "known_error": "On metals of V to Ni other than oxides and halides in our tests, it told rightly whether a magnet has a net moment or is an antiferromagnet in 82 of 96, made strong magnets' net moments 14% too large on average, and gave moments to 13 of 22 that have no magnetic order. Its competing phases and elements may have used any of our builds. Put on one zero, their energies agreed within 0.13 meV per atom in nine of ten, but about one magnetic run in fifty ended in another state."}, "notes": ["The moments are spins alone, and a site's is that within a sphere whose radius is about 0.4 of its atom's shortest bond.", "A label such as Pd1 counts that element's sites, in the structure's order.", "The values with spin–orbit coupling rest on a further run, with no atom moved and the spins started along c. All the others leave it out.", "Plain r²SCAN's moments in the antiferromagnetic metals that we tested were about right where the measured ones are large, but 1 to 2 μB too high where those are about 2 μB or less. Plain r²SCAN also gives moments, small or large, to many metals that have no magnetic order."], "caution": "Some of these results are doubtful; see the notes after them.", "structure": {"cell": {"a": 2.79, "b": 27.7, "c": 2.772}, "sites": [["Ni", "2a", 0, 0, 0], ["Pd", "4i", 0, 0.131, 0], ["Pd", "4j", 0, 0.4404, 0.5], ["Au", "4j", 0, 0.2944, 0.5]], "relaxed_in": "r²SCAN", "starting_structure": "a calculated one from the Alexandria database"}, "values": {"magnetic_order": "antiferromagnetic", "kind_of_order_is_decided_in_this_method": false, "net_moment_μB_per_formula_unit": 0.0, "site_moments_μB": {"Ni": [1.12, -1.12], "Pd1": [0.1, -0.1], "Pd2": [0.31, -0.31]}, "with_spin_orbit": {"sizes_of_spin_moments_μB": {"Ni": 1.12, "Pd": {"from": 0.1, "to": 0.3}}}, "without_it_on_the_same_k_points": {"sizes_of_spin_moments_μB": {"Ni": 1.13, "Pd": {"from": 0.1, "to": 0.31}}}, "list_of_orders": [{"order": "parallel spins", "energy_meV_per_magnetic_atom": 0}, {"order": "the ground state's order (spins opposed in none of the Ni–Ni pairs at 2.78 Å and all at 13.94 Å)", "energy_meV_per_magnetic_atom": 0.1}, {"order": "spins opposed in all of the Ni–Ni pairs at 2.78 Å and half at 13.94 Å", "energy_meV_per_magnetic_atom": 55}, {"order": "spins opposed in 3/4 of the Ni–Ni pairs at 2.78 Å and half at 13.94 Å", "energy_meV_per_magnetic_atom": 67}]}, "ground_state": {"method": "r²SCAN", "program": "dft", "energy_above_hull_meV_per_atom": 45}, "notes_on_the_results": {"notes": ["By their coarse meshes of k-points, the list's energies can be several meV off.", "The magnetic order is undecided, since the lowest states are too close to rank with confidence. One of them has a net moment of 1.8 μB per formula unit, and the values are for another. Spins are parallel out to 13.89 Å, and opposed in half of the Ni–Ni pairs at 13.92 Å and in none at 13.95 Å. The spins form alternating (010) layers, 13.9 Å apart.", "This is the lowest state found from ten collinear starts. The list's distances and energies, per Ni, are from rougher runs with fewer k-points, on the structure relaxed from parallel spins. With the two compared states relaxed and with the full k-points, this state lies 1.7 meV per Ni below parallel spins. The list leaves out further states, from +71 up."]}}